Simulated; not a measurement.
{"formula": "CaMgGe2", "space_group": "Pnma", "property": "relaxed structure and formation energy", "method": {"name": "r²SCAN", "program": "dft", "known_error": "On alloys and other crystals with few anions or none in our tests, it missed measured formation enthalpies by 0.05 eV per atom and volumes by 1.5% on average. Its competing phases and elements may have used any of our builds. Put on one zero, their energies agreed within 0.13 meV per atom in nine of ten, but about one magnetic run in fifty ended in another state."}, "notes": ["A learned potential took the relaxation's first steps, and DFT finished it. No distortion of lower symmetry was looked for, except any that an order of spins or orbitals brings, so the crystal may be unstable against one.", "The hull is built from a list of measured and predicted phases of these elements, in the same method. Most of those were relaxed by a learned potential and then loosely by DFT, which in a few left the potential's cell as it was.", "The states at the Fermi level are averaged over about 0.1 eV.", "A label such as Ge1 counts that element's sites, in the structure's order.", "The formation energy is relative to fcc Ca, hcp Mg and diamond Ge.", "Our list of phases has no other structure of this formula, so none was compared."], "structure": {"cell": {"a": 8.218, "b": 3.901, "c": 11.076}, "sites": [["Ca", "4c", 0.1175, 0.25, 0.1359], ["Mg", "4c", 0.4978, 0.25, 0.8882], ["Ge", "4c", 0.1771, 0.25, 0.8121], ["Ge", "4c", 0.242, 0.25, 0.4441]], "relaxed_in": "r²SCAN", "before_relaxation": {"source": "a calculated one from the Alexandria database", "space_group": "Pnma", "cell": {"a": 8.309, "b": 3.931, "c": 11.133}, "sites": [["Ca", "4c", 0.1155, 0.25, 0.1381], ["Mg", "4c", 0.4961, 0.25, 0.8903], ["Ge", "4c", 0.1797, 0.25, 0.809], ["Ge", "4c", 0.2465, 0.25, 0.4463]]}}, "values": {"formation_energy_eV_per_atom": -0.461, "energy_above_hull_meV_per_atom": 72, "cohesive_energy_eV_per_atom": 3.35, "band_gap_eV": 0.0, "states_at_fermi_level_per_eV_per_atom": 0.46, "unenhanced_sommerfeld_coefficient_mJ_per_K2_per_mol_of_atoms": 1.07, "density_g_per_cm3": 3.92, "volume_Å3_per_atom": 22.19, "magnetic_order": "none", "dimensions_of_bonding": 3, "is_polar": false, "nearest_neighbours_Å": {"Ge–Ge": 2.53, "Mg–Ge": 2.66, "Ca–Ge": 3.11}, "neighbours": {"Ca": "9 Ge at 3.11 to 3.62 Å and 4 Mg (2 at 3.54 and 2 at 3.72 Å)", "Mg": "5 Ge at 2.66 to 2.84 Å, 2 Mg at 3.15 Å and 4 Ca (2 at 3.54 and 2 at 3.72 Å)", "Ge1": "2 Ge at 2.53 Å, 2 Mg at 2.66 and 2.77 Å and 4 Ca (2 at 3.16 and 2 at 3.24 Å) [1 more Ca at 3.62 Å]", "Ge2": "2 Ge at 2.53 Å, 3 Mg (1 at 2.74 and 2 at 2.84 Å) and 3 Ca (2 at 3.11 and 1 at 3.21 Å) [1 more Ca at 3.56 Å]"}, "shortest_distances_of_other_pairs_Å": {"Ca–Ca": 3.9}, "lowest_mixture_of_other_formulas": [{"formula": "CaGe2", "space_group": "R-3m", "share_of_atoms": 0.5, "formation_energy_eV_per_atom": -0.56, "structure_is_from": "the Materials Project"}, {"formula": "Mg2Ge", "space_group": "Fm-3m", "share_of_atoms": 0.25, "formation_energy_eV_per_atom": -0.351, "structure_is_from": "the Materials Project"}, {"formula": "CaMgGe", "space_group": "Pnma", "share_of_atoms": 0.25, "formation_energy_eV_per_atom": -0.661, "structure_is_from": "the Materials Project"}], "energy_above_that_mixture_meV_per_atom": 72}, "notes_on_the_results": {"notes": ["No moments survive from a start with parallel spins. The first, coarse run had moments, which died in the relaxation."]}, "run_times": {"relaxation_and_ground_state": ["The learned potential PET-MAD, first guess at the structure, which DFT may not use (16 atoms): 11 s on 4 vCPUs (AMD EPYC).", "r²SCAN single point, 2 runs (16 atoms): 20 s (120 k-points, light settings) and 45 s (24 k-points, spin-polarised) on 4 vCPUs (Intel Xeon).", "r²SCAN single point, 2 runs (16 atoms): 8 s (264 k-points) and 11 s (120 k-points, spin-polarised, light settings) on 16 vCPUs (AMD EPYC).", "r²SCAN relaxation (16 atoms, 120 k-points, spin-polarised, 6 steps): 54 s on 16 vCPUs (Intel Xeon).", "r²SCAN single point with band energies (16 atoms, 120 k-points, bands at 120 k-points): 15 s on 16 vCPUs (AMD EPYC).", "Together these used 29 vCPU-minutes."]}}